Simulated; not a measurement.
{"material": "amorphous Si₀.₉Mg₀.₁O₁.₁₆N₀.₅ on GaN", "family": "amorphous insulators on GaN and silicon carbide", "design": {"channel": "GaN", "host": "Si", "guest": "Mg", "share": 0.1, "nitrogen": 0.3}, "what": "one periodic stack of amorphous Si₀.₉Mg₀.₁O₁.₁₆N₀.₅ and GaN(0001), with two interfaces", "formula": "Ga120Mg5H18N146O63Si44", "method": "Quenched from the melt with the learned potential PET-MAD, and partly relaxed in r²SCAN with the channel's inner planes held. The barriers use this stack's line-up, HSE06 edges for the channel, and dielectric-dependent PBE0 edges for the vibrating glass. The channel is two mirrored halves, whose backs are capped with hydrogen and face each other across a gap.", "check_against_measurements": {"summary": "Barriers for holes were compared with 18 photoemission values from three groups, mostly of simple oxides on GaN. A change of insulator within one group's values was 0.63 eV off, against 1.03 eV for predicting no change, but among the metal oxides alone it was hardly better than predicting no change. Barriers for electrons failed the same check (1.6 eV off, no better than no change), and oxynitrides, the interface's own dipole and the other properties are unchecked.", "properties": {"barrier for holes": {"bar": "missed, with an error in a change of 0.63 eV, where 0.5 was allowed and predicting no change gives 1.03", "least_change_taken_as_resolved": "0.65 eV"}}, "failed": {"barrier for electrons": "an error in a change of 1.63 eV, against a bar of 0.50 and 1.60 for predicting no change"}}, "known_limit": "Against 12 measured cases on GaN and SiC, ten of this method's conduction edges were within about 0.8 eV, as often high as low. MgO's was about 3 eV too low, and that of an oxide of Al and Ti 1.5 eV too high. So a change in the barrier for electrons between insulators was no better than predicting none.", "caveats": ["By our own rule, a cell is partly crystallised if its cations' strongest Bragg peak is over half a perfect crystal's. Glassy ones have 0.15 to 0.4 of it, and some lie between.", "The hybrid's gaps of these glasses can miss those of real films by about 2 eV either way. Silica's is 9.9 eV against a measured 8.9 (Afanas'ev and Stesmans, 2000), and MgO's barriers on GaN are 2.3 eV for holes and 0.1 for electrons, against a measured 1.2 and 2.8 (Supardan and colleagues, 2019)."], "against_photoemission": "This very pair wasn't compared. In the check's SiO₂ on GaN, the barrier for holes is within 0.1 eV of the median of 2 series of measurements (whose values span 1.2 eV). Nitrogen moves the valence edge, and this design may miss by another amount.", "quench_ps": 13.8, "partly_crystallised": false, "strongest_bragg_peak_of_the_cations": 0.352, "barriers_ev": {"electrons": 3.238, "holes": 0.255}, "r2scan_gap_at_one_k_point_ev": 0.226, "largest_force_left_ev_angstrom": 0.068, "structure_from_learned_potential": {"lattice_angstrom": [[9.567, 5.524, 0.0], [-9.567, 5.524, 0.0], [0.0, 0.0, 46.688]], "sites_fractional": [["Ga", 0.008, 0.4997, 0.5986], ["Ga", 0.1774, 0.8429, 0.6089], ["Ga", 0.9972, 0.9951, 0.5968], ["Ga", 0.1767, 0.324, 0.6004], ["Ga", 0.3396, 0.6677, 0.6001], ["Ga", 0.3265, 0.1781, 0.6024], ["Ga", 0.5055, 0.501, 0.5992], ["Ga", 0.6664, 0.8355, 0.5978], ["Ga", 0.503, 0.0046, 0.5995], ["Ga", 0.6754, 0.3417, 0.6031], ["Ga", 0.8362, 0.6682, 0.5982], ["Ga", 0.8379, 0.1689, 0.5976], ["N", 0.1745, 0.6763, 0.5896], ["N", 0.3355, 0.0081, 0.5906], ["N", 0.1603, 0.1564, 0.5835], ["N", 0.3359, 0.4989, 0.5871], ["N", 0.5031, 0.8398, 0.5859], ["N", 0.5034, 0.331, 0.5872], ["N", 0.6694, 0.6705, 0.5859], ["N", 0.8325, 0.9986, 0.5849], ["N", 0.6687, 0.1726, 0.5876], ["N", 0.8399, 0.5038, 0.5861], ["N", 0.0091, 0.8309, 0.5887], ["N", 0.0103, 0.3305, 0.5863], ["Ga", 0.1681, 0.6697, 0.5464], ["Ga", 0.3321, 0.001, 0.5468], ["Ga", 0.1666, 0.1662, 0.5434], ["Ga", 0.3332, 0.4995, 0.5451], ["Ga", 0.5003, 0.8343, 0.5443], ["Ga", 0.5004, 0.3318, 0.5456], ["Ga", 0.6665, 0.6667, 0.5442], ["Ga", 0.8334, 0.9999, 0.5438], ["Ga", 0.6662, 0.1681, 0.5452], ["Ga", 0.8334, 0.4996, 0.5447], ["Ga", 0.0027, 0.8327, 0.5456], ["Ga", 0.0022, 0.3328, 0.5447], ["N", 0.0, 0.5, 0.5316], ["N", 0.1667, 0.8333, 0.5316], ["N", 0.0, 0.0, 0.5316], ["N", 0.1667, 0.3333, 0.5316], ["N", 0.3333, 0.6667, 0.5316], ["N", 0.3333, 0.1667, 0.5316], ["N", 0.5, 0.5, 0.5316], ["N", 0.6667, 0.8333, 0.5316], ["N", 0.5, 0.0, 0.5316], ["N", 0.6667, 0.3333, 0.5316], ["N", 0.8333, 0.6667, 0.5316], ["N", 0.8333, 0.1667, 0.5316], ["Ga", 0.0, 0.5, 0.4897], ["Ga", 0.1667, 0.8333, 0.4897], ["Ga", 0.0, 0.0, 0.4897], ["Ga", 0.1667, 0.3333, 0.4897], ["Ga", 0.3333, 0.6667, 0.4897], ["Ga", 0.3333, 0.1667, 0.4897], ["Ga", 0.5, 0.5, 0.4897], ["Ga", 0.6667, 0.8333, 0.4897], ["Ga", 0.5, 0.0, 0.4897], ["Ga", 0.6667, 0.3333, 0.4897], ["Ga", 0.8333, 0.6667, 0.4897], ["Ga", 0.8333, 0.1667, 0.4897], ["N", 0.1667, 0.6667, 0.476], ["N", 0.3333, 1.0, 0.476], ["N", 0.1667, 0.1667, 0.476], ["N", 0.3333, 0.5, 0.476], ["N", 0.5, 0.8333, 0.476], ["N", 0.5, 0.3333, 0.476], ["N", 0.6667, 0.6667, 0.476], ["N", 0.8333, 1.0, 0.476], ["N", 0.6667, 0.1667, 0.476], ["N", 0.8333, 0.5, 0.476], ["N", 0.0, 0.8333, 0.476], ["N", 1.0, 0.3333, 0.476], ["Ga", 0.1667, 0.6667, 0.4341], ["Ga", 0.3333, 1.0, 0.4341], ["Ga", 0.1667, 0.1667, 0.4341], ["Ga", 0.3333, 0.5, 0.4341], ["Ga", 0.5, 0.8333, 0.4341], ["Ga", 0.5, 0.3333, 0.4341], ["Ga", 0.6667, 0.6667, 0.4341], ["Ga", 0.8333, 1.0, 0.4341], ["Ga", 0.6667, 0.1667, 0.4341], ["Ga", 0.8333, 0.5, 0.4341], ["Ga", 0.0, 0.8333, 0.4341], ["Ga", 1.0, 0.3333, 0.4341], ["N", 0.0, 0.5, 0.4204], ["N", 0.1667, 0.8333, 0.4204], ["N", 0.0, 0.0, 0.4204], ["N", 0.1667, 0.3333, 0.4204], ["N", 0.3333, 0.6667, 0.4204], ["N", 0.3333, 0.1667, 0.4204], ["N", 0.5, 0.5, 0.4204], ["N", 0.6667, 0.8333, 0.4204], ["N", 0.5, 0.0, 0.4204], ["N", 0.6667, 0.3333, 0.4204], ["N", 0.8333, 0.6667, 0.4204], ["N", 0.8333, 0.1667, 0.4204], ["Ga", 0.0, 0.5, 0.3784], ["Ga", 0.1667, 0.8333, 0.3784], ["Ga", 0.0, 0.0, 0.3784], ["Ga", 0.1667, 0.3333, 0.3784], ["Ga", 0.3333, 0.6667, 0.3784], ["Ga", 0.3333, 0.1667, 0.3784], ["Ga", 0.5, 0.5, 0.3784], ["Ga", 0.6667, 0.8333, 0.3784], ["Ga", 0.5, 0.0, 0.3784], ["Ga", 0.6667, 0.3333, 0.3784], ["Ga", 0.8333, 0.6667, 0.3784], ["Ga", 0.8333, 0.1667, 0.3784], ["N", 0.1667, 0.6667, 0.3647], ["N", 0.3333, 1.0, 0.3647], ["N", 0.1667, 0.1667, 0.3647], ["N", 0.3333, 0.5, 0.3647], ["N", 0.5, 0.8333, 0.3647], ["N", 0.5, 0.3333, 0.3647], ["N", 0.6667, 0.6667, 0.3647], ["N", 0.8333, 1.0, 0.3647], ["N", 0.6667, 0.1667, 0.3647], ["N", 0.8333, 0.5, 0.3647], ["N", 0.0, 0.8333, 0.3647], ["N", 1.0, 0.3333, 0.3647], ["H", 0.3333, 1.0, 0.3429], ["H", 0.1667, 0.1667, 0.3429], ["H", 0.3333, 0.5, 0.3429], ["H", 0.5, 0.8333, 0.3429], ["H", 0.6667, 0.6667, 0.3429], ["H", 0.6667, 0.1667, 0.3429], ["H", 0.8333, 0.5, 0.3429], ["H", 0.0, 0.8333, 0.3429], ["H", 1.0, 0.3333, 0.3429], ["Ga", 0.0036, 0.5075, 0.9982], ["Ga", 0.1704, 0.8401, 0.0018], ["Ga", 0.0034, 0.0053, 0.0019], ["Ga", 0.1657, 0.3401, 0.9981], ["Ga", 0.3328, 0.6725, 0.9974], ["Ga", 0.3355, 0.1693, 0.9987], ["Ga", 0.5142, 0.5166, 0.9951], ["Ga", 0.6712, 0.8413, 0.0073], ["Ga", 0.5091, 0.0048, 0.0007], ["Ga", 0.665, 0.3315, 0.9961], ["Ga", 0.8437, 0.6746, 0.0034], ["Ga", 0.8361, 0.1857, 0.002], ["N", 0.1687, 0.6711, 0.0145], ["N", 0.3415, 0.0067, 0.0138], ["N", 0.1711, 0.1747, 0.0128], ["N", 0.3406, 0.507, 0.0101], ["N", 0.501, 0.8338, 0.0144], ["N", 0.5018, 0.3413, 0.0107], ["N", 0.6732, 0.675, 0.0146], ["N", 0.8376, 0.0124, 0.0128], ["N", 0.664, 0.1734, 0.0157], ["N", 0.8304, 0.4975, 0.012], ["N", 0.0063, 0.8434, 0.0164], ["N", 0.005, 0.3446, 0.0147], ["Ga", 0.1667, 0.6665, 0.0555], ["Ga", 0.3345, 0.0012, 0.0555], ["Ga", 0.1687, 0.169, 0.0551], ["Ga", 0.335, 0.5014, 0.0537], ["Ga", 0.4975, 0.8327, 0.0564], ["Ga", 0.5008, 0.3346, 0.0539], ["Ga", 0.6662, 0.6652, 0.0565], ["Ga", 0.8355, 0.0031, 0.0565], ["Ga", 0.6655, 0.1679, 0.0563], ["Ga", 0.8328, 0.4973, 0.0548], ["Ga", 0.0015, 0.8347, 0.057], ["Ga", 0.0018, 0.336, 0.0558], ["N", 0.0, 0.5, 0.0693], ["N", 0.1667, 0.8333, 0.0693], ["N", 0.0, 0.0, 0.0693], ["N", 0.1667, 0.3333, 0.0693], ["N", 0.3333, 0.6667, 0.0693], ["N", 0.3333, 0.1667, 0.0693], ["N", 0.5, 0.5, 0.0693], ["N", 0.6667, 0.8333, 0.0693], ["N", 0.5, 0.0, 0.0693], ["N", 0.6667, 0.3333, 0.0693], ["N", 0.8333, 0.6667, 0.0693], ["N", 0.8333, 0.1667, 0.0693], ["Ga", 0.0, 0.5, 0.1113], ["Ga", 0.1667, 0.8333, 0.1113], ["Ga", 0.0, 0.0, 0.1113], ["Ga", 0.1667, 0.3333, 0.1113], ["Ga", 0.3333, 0.6667, 0.1113], ["Ga", 0.3333, 0.1667, 0.1113], ["Ga", 0.5, 0.5, 0.1113], ["Ga", 0.6667, 0.8333, 0.1113], ["Ga", 0.5, 0.0, 0.1113], ["Ga", 0.6667, 0.3333, 0.1113], ["Ga", 0.8333, 0.6667, 0.1113], ["Ga", 0.8333, 0.1667, 0.1113], ["N", 0.1667, 0.6667, 0.125], ["N", 0.3333, 1.0, 0.125], ["N", 0.1667, 0.1667, 0.125], ["N", 0.3333, 0.5, 0.125], ["N", 0.5, 0.8333, 0.125], ["N", 0.5, 0.3333, 0.125], ["N", 0.6667, 0.6667, 0.125], ["N", 0.8333, 1.0, 0.125], ["N", 0.6667, 0.1667, 0.125], ["N", 0.8333, 0.5, 0.125], ["N", 0.0, 0.8333, 0.125], ["N", 1.0, 0.3333, 0.125], ["Ga", 0.1667, 0.6667, 0.1669], ["Ga", 0.3333, 1.0, 0.1669], ["Ga", 0.1667, 0.1667, 0.1669], ["Ga", 0.3333, 0.5, 0.1669], ["Ga", 0.5, 0.8333, 0.1669], ["Ga", 0.5, 0.3333, 0.1669], ["Ga", 0.6667, 0.6667, 0.1669], ["Ga", 0.8333, 1.0, 0.1669], ["Ga", 0.6667, 0.1667, 0.1669], ["Ga", 0.8333, 0.5, 0.1669], ["Ga", 0.0, 0.8333, 0.1669], ["Ga", 1.0, 0.3333, 0.1669], ["N", 0.0, 0.5, 0.1806], ["N", 0.1667, 0.8333, 0.1806], ["N", 0.0, 0.0, 0.1806], ["N", 0.1667, 0.3333, 0.1806], ["N", 0.3333, 0.6667, 0.1806], ["N", 0.3333, 0.1667, 0.1806], ["N", 0.5, 0.5, 0.1806], ["N", 0.6667, 0.8333, 0.1806], ["N", 0.5, 0.0, 0.1806], ["N", 0.6667, 0.3333, 0.1806], ["N", 0.8333, 0.6667, 0.1806], ["N", 0.8333, 0.1667, 0.1806], ["Ga", 0.0, 0.5, 0.2225], ["Ga", 0.1667, 0.8333, 0.2225], ["Ga", 0.0, 0.0, 0.2225], ["Ga", 0.1667, 0.3333, 0.2225], ["Ga", 0.3333, 0.6667, 0.2225], ["Ga", 0.3333, 0.1667, 0.2225], ["Ga", 0.5, 0.5, 0.2225], ["Ga", 0.6667, 0.8333, 0.2225], ["Ga", 0.5, 0.0, 0.2225], ["Ga", 0.6667, 0.3333, 0.2225], ["Ga", 0.8333, 0.6667, 0.2225], ["Ga", 0.8333, 0.1667, 0.2225], ["N", 0.1667, 0.6667, 0.2362], ["N", 0.3333, 1.0, 0.2362], ["N", 0.1667, 0.1667, 0.2362], ["N", 0.3333, 0.5, 0.2362], ["N", 0.5, 0.8333, 0.2362], ["N", 0.5, 0.3333, 0.2362], ["N", 0.6667, 0.6667, 0.2362], ["N", 0.8333, 1.0, 0.2362], ["N", 0.6667, 0.1667, 0.2362], ["N", 0.8333, 0.5, 0.2362], ["N", 0.0, 0.8333, 0.2362], ["N", 1.0, 0.3333, 0.2362], ["H", 0.3333, 1.0, 0.2581], ["H", 0.1667, 0.1667, 0.2581], ["H", 0.3333, 0.5, 0.2581], ["H", 0.5, 0.8333, 0.2581], ["H", 0.6667, 0.6667, 0.2581], ["H", 0.6667, 0.1667, 0.2581], ["H", 0.8333, 0.5, 0.2581], ["H", 0.0, 0.8333, 0.2581], ["H", 1.0, 0.3333, 0.2581], ["O", 0.4056, 0.7094, 0.6365], ["Si", 0.9556, 0.0184, 0.7722], ["O", 0.7464, 0.5407, 0.9226], ["O", 0.3151, 0.5807, 0.7337], ["Si", 0.2711, 0.2326, 0.785], ["O", 0.6681, 0.1282, 0.9133], ["O", 0.3251, 0.4549, 0.8699], ["N", 0.3226, 0.7181, 0.9586], ["Si", 0.5423, 0.243, 0.7706], ["N", 0.2334, 0.905, 0.8695], ["O", 0.7093, 0.0436, 0.6863], ["Si", 0.5097, 0.709, 0.7962], ["O", 0.843, 0.0765, 0.7734], ["O", 0.8011, 0.2467, 0.967], ["O", 0.4672, 0.142, 0.7426], ["Si", 0.0617, 0.3305, 0.929], ["O", 0.0762, 0.9991, 0.8541], ["Si", 0.7919, 0.7482, 0.7966], ["N", 0.2519, 0.2533, 0.6336], ["O", 0.6439, 0.4007, 0.7566], ["N", 0.3291, 0.8396, 0.7439], ["O", 0.546, 0.4658, 0.8587], ["O", 0.6956, 0.8667, 0.641], ["N", 0.1082, 0.988, 0.9138], ["Si", 0.3737, 0.4987, 0.7533], ["Si", 0.4922, 0.7824, 0.8635], ["N", 0.9034, 0.4676, 0.7768], ["Si", 0.3786, 0.6359, 0.6676], ["N", 0.5884, 0.5632, 0.9561], ["Si", 0.3133, 0.8296, 0.7814], ["O", 0.9387, 0.9614, 0.7391], ["Si", 0.201, 0.9399, 0.6853], ["O", 0.123, 0.1003, 0.7739], ["O", 0.8212, 0.0391, 0.9468], ["O", 0.5075, 0.6872, 0.833], ["O", 0.0302, 0.5604, 0.9599], ["O", 0.1313, 0.6904, 0.9129], ["Si", 0.6891, 0.8367, 0.9059], ["N", 0.6793, 0.2034, 0.7821], ["N", 0.2318, 0.8909, 0.6501], ["O", 0.0285, 0.2012, 0.8547], ["O", 0.9666, 0.9682, 0.6366], ["O", 0.0783, 0.4519, 0.863], ["O", 0.3974, 0.365, 0.6882], ["O", 0.1315, 0.0416, 0.6905], ["O", 0.775, 0.9902, 0.8904], ["O", 0.6657, 0.5294, 0.6879], ["N", 0.8173, 0.8274, 0.923], ["O", 0.8031, 0.2181, 0.865], ["Si", 0.2751, 0.6943, 0.7224], ["Si", 0.4476, 0.9992, 0.7298], ["N", 0.8713, 0.6736, 0.777], ["O", 0.9736, 0.1398, 0.6944], ["Si", 0.6838, 0.0068, 0.653], ["O", 0.1558, 0.6945, 0.7831], ["O", 0.2732, 0.4705, 0.66], ["Mg", 0.0883, 0.14, 0.6599], ["N", 0.3209, 0.6983, 0.8754], ["Si", 0.1633, 0.9852, 0.9475], ["Si", 0.6943, 0.0742, 0.8813], ["Si", 0.1912, 0.0277, 0.8822], ["O", 0.7931, 0.6845, 0.6395], ["O", 0.1128, 0.3336, 0.9615], ["Si", 0.8129, 0.3395, 0.8014], ["Si", 0.5232, 0.5164, 0.7011], ["Si", 0.7621, 0.6776, 0.9429], ["Si", 0.9515, 0.017, 0.9306], ["O", 0.8022, 0.1356, 0.6358], ["O", 0.8752, 0.3172, 0.6809], ["O", 0.5919, 0.3094, 0.9544], ["O", 0.919, 0.9113, 0.799], ["Si", 0.5865, 0.4328, 0.9362], ["Si", 0.6744, 0.5169, 0.6536], ["Si", 0.2718, 0.8107, 0.8935], ["Si", 0.4061, 0.37, 0.8788], ["N", 0.8454, 0.8518, 0.6876], ["O", 0.4701, 0.3636, 0.9103], ["Mg", 0.4, 0.9895, 0.8385], ["N", 0.7573, 0.6672, 0.8318], ["O", 0.597, 0.0067, 0.7395], ["Si", 0.964, 0.9834, 0.7057], ["Si", 0.9594, 0.2977, 0.8511], ["N", 0.3391, 0.7427, 0.6867], ["Si", 0.4534, 0.8589, 0.9412], ["N", 0.4211, 0.2391, 0.7913], ["O", 0.944, 0.5818, 0.674], ["O", 0.3226, 0.9494, 0.8011], ["N", 0.552, 0.9578, 0.8608], ["N", 0.2882, 0.201, 0.8697], ["O", 0.0321, 0.009, 0.9615], ["Si", 0.3632, 0.3879, 0.6552], ["Si", 0.1514, 0.171, 0.8461], ["O", 0.7513, 0.4041, 0.8263], ["Si", 0.735, 0.1189, 0.7582], ["O", 0.3927, 0.5558, 0.7855], ["O", 0.1069, 0.5979, 0.7186], ["O", 0.878, 0.7136, 0.966], ["Si", 0.8034, 0.5212, 0.7573], ["N", 0.7287, 0.4046, 0.6423], ["N", 0.6592, 0.752, 0.7822], ["N", 0.5589, 0.0079, 0.9615], ["O", 0.8603, 0.5711, 0.7253], ["O", 0.2122, 0.2515, 0.8166], ["O", 0.5082, 0.6401, 0.6849], ["Si", 0.1645, 0.7041, 0.9488], ["Mg", 0.9204, 0.5164, 0.9114], ["Si", 0.9952, 0.6338, 0.7905], ["O", 0.0849, 0.8084, 0.7037], ["O", 0.8346, 0.2168, 0.7315], ["O", 0.5219, 0.9752, 0.6453], ["O", 0.4373, 0.8042, 0.794], ["N", 0.6012, 0.7261, 0.8788], ["N", 0.5206, 0.4839, 0.6386], ["Mg", 0.4725, 0.1143, 0.9376], ["O", 0.2743, 0.3353, 0.7584], ["Si", 0.3736, 0.8911, 0.6673], ["O", 0.5118, 0.5257, 0.7348], ["Si", 0.8841, 0.432, 0.6582], ["Si", 0.2266, 0.5168, 0.8812], ["Si", 0.8497, 0.1837, 0.699], ["Si", 0.9971, 0.6397, 0.706], ["Si", 0.7252, 0.1127, 0.9459], ["O", 0.3109, 0.1241, 0.9581], ["O", 0.9374, 0.3532, 0.9183], ["O", 0.885, 0.5925, 0.873], ["Si", 0.611, 0.6316, 0.8512], ["Si", 0.83, 0.841, 0.6536], ["O", 0.5629, 0.8194, 0.9262], ["N", 0.3765, 0.9957, 0.6951], ["O", 0.9271, 0.3123, 0.8177], ["O", 0.0335, 0.1761, 0.9168], ["Mg", 0.03, 0.7969, 0.8546], ["O", 0.2003, 0.4617, 0.9135], ["O", 0.0004, 0.4517, 0.6354], ["N", 0.1621, 0.8463, 0.9616], ["N", 0.3827, 0.9216, 0.9174], ["Si", 0.8249, 0.5573, 0.8411], ["O", 0.9854, 0.6509, 0.8251]]}, "structure_after_r2scan": {"lattice_angstrom": [[9.567, 5.524, 0.0], [-9.567, 5.524, 0.0], [0.0, 0.0, 46.688]], "sites_fractional": [["Ga", 0.0042, 0.4952, 0.5996], ["Ga", 0.1731, 0.838, 0.6095], ["Ga", 0.9946, 0.9921, 0.5977], ["Ga", 0.1736, 0.3201, 0.601], ["Ga", 0.3366, 0.6637, 0.6006], ["Ga", 0.323, 0.1744, 0.6028], ["Ga", 0.5029, 0.4981, 0.5997], ["Ga", 0.6639, 0.8325, 0.5983], ["Ga", 0.4999, 0.0009, 0.6005], ["Ga", 0.6713, 0.3376, 0.6035], ["Ga", 0.8336, 0.6649, 0.5989], ["Ga", 0.8345, 0.1654, 0.5984], ["N", 0.171, 0.6714, 0.5899], ["N", 0.3326, 0.0043, 0.5911], ["N", 0.1574, 0.1531, 0.5836], ["N", 0.3331, 0.4951, 0.5872], ["N", 0.5005, 0.8366, 0.5863], ["N", 0.5003, 0.3279, 0.5873], ["N", 0.6674, 0.668, 0.5862], ["N", 0.8302, 0.9959, 0.5853], ["N", 0.6656, 0.169, 0.5878], ["N", 0.8371, 0.5007, 0.5865], ["N", 0.0059, 0.8279, 0.5888], ["N", 0.0072, 0.3268, 0.5866], ["Ga", 0.1674, 0.669, 0.5468], ["Ga", 0.3319, 0.0008, 0.5471], ["Ga", 0.1661, 0.1658, 0.5436], ["Ga", 0.3328, 0.499, 0.5454], ["Ga", 0.5001, 0.8341, 0.5447], ["Ga", 0.5001, 0.3314, 0.5458], ["Ga", 0.6664, 0.6666, 0.5445], ["Ga", 0.8334, 0.9998, 0.5442], ["Ga", 0.6658, 0.1677, 0.5456], ["Ga", 0.8333, 0.4995, 0.5451], ["Ga", 0.0023, 0.8324, 0.546], ["Ga", 0.0019, 0.3323, 0.5451], ["N", 0.0, 0.5, 0.5316], ["N", 0.1667, 0.8333, 0.5316], ["N", 0.0, 0.0, 0.5316], ["N", 0.1667, 0.3333, 0.5316], ["N", 0.3333, 0.6667, 0.5316], ["N", 0.3333, 0.1667, 0.5316], ["N", 0.5, 0.5, 0.5316], ["N", 0.6667, 0.8333, 0.5316], ["N", 0.5, 0.0, 0.5316], ["N", 0.6667, 0.3333, 0.5316], ["N", 0.8333, 0.6667, 0.5316], ["N", 0.8333, 0.1667, 0.5316], ["Ga", 0.0, 0.5, 0.4897], ["Ga", 0.1667, 0.8333, 0.4897], ["Ga", 0.0, 0.0, 0.4897], ["Ga", 0.1667, 0.3333, 0.4897], ["Ga", 0.3333, 0.6667, 0.4897], ["Ga", 0.3333, 0.1667, 0.4897], ["Ga", 0.5, 0.5, 0.4897], ["Ga", 0.6667, 0.8333, 0.4897], ["Ga", 0.5, 0.0, 0.4897], ["Ga", 0.6667, 0.3333, 0.4897], ["Ga", 0.8333, 0.6667, 0.4897], ["Ga", 0.8333, 0.1667, 0.4897], ["N", 0.1667, 0.6667, 0.476], ["N", 0.3333, 1.0, 0.476], ["N", 0.1667, 0.1667, 0.476], ["N", 0.3333, 0.5, 0.476], ["N", 0.5, 0.8333, 0.476], ["N", 0.5, 0.3333, 0.476], ["N", 0.6667, 0.6667, 0.476], ["N", 0.8333, 1.0, 0.476], ["N", 0.6667, 0.1667, 0.476], ["N", 0.8333, 0.5, 0.476], ["N", 0.0, 0.8333, 0.476], ["N", 1.0, 0.3333, 0.476], ["Ga", 0.1667, 0.6667, 0.4341], ["Ga", 0.3333, 1.0, 0.4341], ["Ga", 0.1667, 0.1667, 0.4341], ["Ga", 0.3333, 0.5, 0.4341], ["Ga", 0.5, 0.8333, 0.4341], ["Ga", 0.5, 0.3333, 0.4341], ["Ga", 0.6667, 0.6667, 0.4341], ["Ga", 0.8333, 1.0, 0.4341], ["Ga", 0.6667, 0.1667, 0.4341], ["Ga", 0.8333, 0.5, 0.4341], ["Ga", 0.0, 0.8333, 0.4341], ["Ga", 1.0, 0.3333, 0.4341], ["N", 0.0, 0.5, 0.4204], ["N", 0.1667, 0.8333, 0.4204], ["N", 0.0, 0.0, 0.4204], ["N", 0.1667, 0.3333, 0.4204], ["N", 0.3333, 0.6667, 0.4204], ["N", 0.3333, 0.1667, 0.4204], ["N", 0.5, 0.5, 0.4204], ["N", 0.6667, 0.8333, 0.4204], ["N", 0.5, 0.0, 0.4204], ["N", 0.6667, 0.3333, 0.4204], ["N", 0.8333, 0.6667, 0.4204], ["N", 0.8333, 0.1667, 0.4204], ["Ga", 0.0, 0.5, 0.3784], ["Ga", 0.1667, 0.8333, 0.3784], ["Ga", 0.0, 0.0, 0.3784], ["Ga", 0.1667, 0.3333, 0.3784], ["Ga", 0.3333, 0.6667, 0.3784], ["Ga", 0.3333, 0.1667, 0.3784], ["Ga", 0.5, 0.5, 0.3784], ["Ga", 0.6667, 0.8333, 0.3784], ["Ga", 0.5, 0.0, 0.3784], ["Ga", 0.6667, 0.3333, 0.3784], ["Ga", 0.8333, 0.6667, 0.3784], ["Ga", 0.8333, 0.1667, 0.3784], ["N", 0.1667, 0.6667, 0.3647], ["N", 0.3333, 1.0, 0.3647], ["N", 0.1667, 0.1667, 0.3647], ["N", 0.3333, 0.5, 0.3647], ["N", 0.5, 0.8333, 0.3647], ["N", 0.5, 0.3333, 0.3647], ["N", 0.6667, 0.6667, 0.3647], ["N", 0.8333, 1.0, 0.3647], ["N", 0.6667, 0.1667, 0.3647], ["N", 0.8333, 0.5, 0.3647], ["N", 0.0, 0.8333, 0.3647], ["N", 1.0, 0.3333, 0.3647], ["H", 0.3333, 1.0, 0.3429], ["H", 0.1667, 0.1667, 0.3429], ["H", 0.3333, 0.5, 0.3429], ["H", 0.5, 0.8333, 0.3429], ["H", 0.6667, 0.6667, 0.3429], ["H", 0.6667, 0.1667, 0.3429], ["H", 0.8333, 0.5, 0.3429], ["H", 0.0, 0.8333, 0.3429], ["H", 1.0, 0.3333, 0.3429], ["Ga", 0.0, 0.5034, 0.999], ["Ga", 0.1666, 0.835, 0.0018], ["Ga", 0.0002, 0.0017, 0.0017], ["Ga", 0.1617, 0.3354, 0.9982], ["Ga", 0.3288, 0.6681, 0.9979], ["Ga", 0.3314, 0.1636, 0.9983], ["Ga", 0.5102, 0.5101, 0.9954], ["Ga", 0.6681, 0.8379, 0.0066], ["Ga", 0.5059, 0.0002, 0.0004], ["Ga", 0.6615, 0.3254, 0.9961], ["Ga", 0.8396, 0.6699, 0.0035], ["Ga", 0.833, 0.1809, 0.0017], ["N", 0.1656, 0.6675, 0.015], ["N", 0.3382, 0.0024, 0.0138], ["N", 0.1682, 0.1705, 0.0128], ["N", 0.3369, 0.5022, 0.0104], ["N", 0.4981, 0.8298, 0.0146], ["N", 0.4982, 0.3355, 0.0109], ["N", 0.6695, 0.6713, 0.0145], ["N", 0.8351, 0.0087, 0.0131], ["N", 0.661, 0.1685, 0.0158], ["N", 0.8269, 0.4932, 0.0125], ["N", 0.0026, 0.8397, 0.0164], ["N", 0.0015, 0.3404, 0.0149], ["Ga", 0.1664, 0.6663, 0.0557], ["Ga", 0.3343, 0.0009, 0.0553], ["Ga", 0.1684, 0.1685, 0.0549], ["Ga", 0.3343, 0.5005, 0.0536], ["Ga", 0.4974, 0.8325, 0.0563], ["Ga", 0.5001, 0.3337, 0.0537], ["Ga", 0.6659, 0.6651, 0.0563], ["Ga", 0.8352, 0.0028, 0.0562], ["Ga", 0.6651, 0.1675, 0.0562], ["Ga", 0.8321, 0.4966, 0.0548], ["Ga", 0.0012, 0.8343, 0.0568], ["Ga", 0.0012, 0.3354, 0.0557], ["N", 0.0, 0.5, 0.0693], ["N", 0.1667, 0.8333, 0.0693], ["N", 0.0, 0.0, 0.0693], ["N", 0.1667, 0.3333, 0.0693], ["N", 0.3333, 0.6667, 0.0693], ["N", 0.3333, 0.1667, 0.0693], ["N", 0.5, 0.5, 0.0693], ["N", 0.6667, 0.8333, 0.0693], ["N", 0.5, 0.0, 0.0693], ["N", 0.6667, 0.3333, 0.0693], ["N", 0.8333, 0.6667, 0.0693], ["N", 0.8333, 0.1667, 0.0693], ["Ga", 0.0, 0.5, 0.1113], ["Ga", 0.1667, 0.8333, 0.1113], ["Ga", 0.0, 0.0, 0.1113], ["Ga", 0.1667, 0.3333, 0.1113], ["Ga", 0.3333, 0.6667, 0.1113], ["Ga", 0.3333, 0.1667, 0.1113], ["Ga", 0.5, 0.5, 0.1113], ["Ga", 0.6667, 0.8333, 0.1113], ["Ga", 0.5, 0.0, 0.1113], ["Ga", 0.6667, 0.3333, 0.1113], ["Ga", 0.8333, 0.6667, 0.1113], ["Ga", 0.8333, 0.1667, 0.1113], ["N", 0.1667, 0.6667, 0.125], ["N", 0.3333, 1.0, 0.125], ["N", 0.1667, 0.1667, 0.125], ["N", 0.3333, 0.5, 0.125], ["N", 0.5, 0.8333, 0.125], ["N", 0.5, 0.3333, 0.125], ["N", 0.6667, 0.6667, 0.125], ["N", 0.8333, 1.0, 0.125], ["N", 0.6667, 0.1667, 0.125], ["N", 0.8333, 0.5, 0.125], ["N", 0.0, 0.8333, 0.125], ["N", 1.0, 0.3333, 0.125], ["Ga", 0.1667, 0.6667, 0.1669], ["Ga", 0.3333, 1.0, 0.1669], ["Ga", 0.1667, 0.1667, 0.1669], ["Ga", 0.3333, 0.5, 0.1669], ["Ga", 0.5, 0.8333, 0.1669], ["Ga", 0.5, 0.3333, 0.1669], ["Ga", 0.6667, 0.6667, 0.1669], ["Ga", 0.8333, 1.0, 0.1669], ["Ga", 0.6667, 0.1667, 0.1669], ["Ga", 0.8333, 0.5, 0.1669], ["Ga", 0.0, 0.8333, 0.1669], ["Ga", 1.0, 0.3333, 0.1669], ["N", 0.0, 0.5, 0.1806], ["N", 0.1667, 0.8333, 0.1806], ["N", 0.0, 0.0, 0.1806], ["N", 0.1667, 0.3333, 0.1806], ["N", 0.3333, 0.6667, 0.1806], ["N", 0.3333, 0.1667, 0.1806], ["N", 0.5, 0.5, 0.1806], ["N", 0.6667, 0.8333, 0.1806], ["N", 0.5, 0.0, 0.1806], ["N", 0.6667, 0.3333, 0.1806], ["N", 0.8333, 0.6667, 0.1806], ["N", 0.8333, 0.1667, 0.1806], ["Ga", 0.0, 0.5, 0.2225], ["Ga", 0.1667, 0.8333, 0.2225], ["Ga", 0.0, 0.0, 0.2225], ["Ga", 0.1667, 0.3333, 0.2225], ["Ga", 0.3333, 0.6667, 0.2225], ["Ga", 0.3333, 0.1667, 0.2225], ["Ga", 0.5, 0.5, 0.2225], ["Ga", 0.6667, 0.8333, 0.2225], ["Ga", 0.5, 0.0, 0.2225], ["Ga", 0.6667, 0.3333, 0.2225], ["Ga", 0.8333, 0.6667, 0.2225], ["Ga", 0.8333, 0.1667, 0.2225], ["N", 0.1667, 0.6667, 0.2362], ["N", 0.3333, 1.0, 0.2362], ["N", 0.1667, 0.1667, 0.2362], ["N", 0.3333, 0.5, 0.2362], ["N", 0.5, 0.8333, 0.2362], ["N", 0.5, 0.3333, 0.2362], ["N", 0.6667, 0.6667, 0.2362], ["N", 0.8333, 1.0, 0.2362], ["N", 0.6667, 0.1667, 0.2362], ["N", 0.8333, 0.5, 0.2362], ["N", 0.0, 0.8333, 0.2362], ["N", 1.0, 0.3333, 0.2362], ["H", 0.3333, 1.0, 0.2581], ["H", 0.1667, 0.1667, 0.2581], ["H", 0.3333, 0.5, 0.2581], ["H", 0.5, 0.8333, 0.2581], ["H", 0.6667, 0.6667, 0.2581], ["H", 0.6667, 0.1667, 0.2581], ["H", 0.8333, 0.5, 0.2581], ["H", 0.0, 0.8333, 0.2581], ["H", 1.0, 0.3333, 0.2581], ["O", 0.3999, 0.7, 0.637], ["Si", 0.9437, 0.0014, 0.773], ["O", 0.7373, 0.5254, 0.9228], ["O", 0.3007, 0.5593, 0.7327], ["Si", 0.2606, 0.2153, 0.7858], ["O", 0.6578, 0.1134, 0.913], ["O", 0.3128, 0.4363, 0.8712], ["N", 0.3163, 0.7099, 0.9593], ["Si", 0.5287, 0.2244, 0.7718], ["N", 0.2211, 0.8871, 0.8697], ["O", 0.699, 0.0324, 0.6867], ["Si", 0.4963, 0.6914, 0.7965], ["O", 0.8307, 0.0593, 0.7742], ["O", 0.7929, 0.2355, 0.9671], ["O", 0.4508, 0.1209, 0.7443], ["Si", 0.0524, 0.3158, 0.9293], ["O", 0.064, 0.9826, 0.8543], ["Si", 0.7796, 0.729, 0.7966], ["N", 0.2458, 0.2449, 0.6341], ["O", 0.6306, 0.3808, 0.7573], ["N", 0.3172, 0.82, 0.7445], ["O", 0.5349, 0.4488, 0.8593], ["O", 0.6894, 0.8594, 0.641], ["N", 0.0973, 0.9732, 0.9139], ["Si", 0.3608, 0.4816, 0.7534], ["Si", 0.4813, 0.7645, 0.8634], ["N", 0.8905, 0.4463, 0.7771], ["Si", 0.371, 0.6259, 0.668], ["N", 0.5811, 0.5495, 0.9565], ["Si", 0.2991, 0.8081, 0.7819], ["O", 0.9268, 0.946, 0.7397], ["Si", 0.1886, 0.925, 0.6865], ["O", 0.1109, 0.0842, 0.7746], ["O", 0.8129, 0.0271, 0.9472], ["O", 0.4941, 0.667, 0.8334], ["O", 0.0262, 0.549, 0.9608], ["O", 0.1222, 0.6761, 0.9133], ["Si", 0.6791, 0.8214, 0.9058], ["N", 0.6651, 0.1829, 0.7832], ["N", 0.2219, 0.8802, 0.6508], ["O", 0.0179, 0.1847, 0.8558], ["O", 0.9611, 0.9627, 0.6373], ["O", 0.0662, 0.435, 0.864], ["O", 0.3915, 0.3545, 0.6882], ["O", 0.1195, 0.0277, 0.6916], ["O", 0.7652, 0.9754, 0.8906], ["O", 0.6587, 0.521, 0.6882], ["N", 0.8072, 0.8138, 0.9235], ["O", 0.7931, 0.203, 0.8653], ["Si", 0.263, 0.6765, 0.7227], ["Si", 0.435, 0.9811, 0.7309], ["N", 0.859, 0.6529, 0.7775], ["O", 0.963, 0.1279, 0.6954], ["Si", 0.6747, 0.9973, 0.6534], ["O", 0.1442, 0.6695, 0.7834], ["O", 0.2659, 0.4605, 0.6603], ["Mg", 0.0836, 0.133, 0.6615], ["N", 0.311, 0.6816, 0.876], ["Si", 0.1543, 0.9728, 0.9473], ["Si", 0.6837, 0.0579, 0.881], ["Si", 0.1789, 0.0098, 0.882], ["O", 0.7882, 0.6777, 0.6398], ["O", 0.1012, 0.3162, 0.962], ["Si", 0.8014, 0.3196, 0.8018], ["Si", 0.5156, 0.5058, 0.7017], ["Si", 0.7534, 0.6632, 0.9427], ["Si", 0.9415, 0.0029, 0.9305], ["O", 0.7918, 0.1272, 0.6363], ["O", 0.8652, 0.3061, 0.6819], ["O", 0.583, 0.2966, 0.9551], ["O", 0.907, 0.8922, 0.7993], ["Si", 0.5773, 0.4187, 0.9364], ["Si", 0.6691, 0.5098, 0.6541], ["Si", 0.262, 0.795, 0.8935], ["Si", 0.3947, 0.352, 0.8791], ["N", 0.8333, 0.8407, 0.688], ["O", 0.4597, 0.3459, 0.9108], ["Mg", 0.3866, 0.968, 0.838], ["N", 0.7466, 0.6491, 0.832], ["O", 0.5848, 0.9894, 0.7401], ["Si", 0.9519, 0.9703, 0.7065], ["Si", 0.9493, 0.281, 0.8514], ["N", 0.3298, 0.7302, 0.6872], ["Si", 0.4462, 0.8478, 0.9412], ["N", 0.4099, 0.2224, 0.793], ["O", 0.9341, 0.5705, 0.6744], ["O", 0.3024, 0.9269, 0.8011], ["N", 0.5409, 0.9398, 0.8611], ["N", 0.2768, 0.1837, 0.8702], ["O", 0.0231, 0.9961, 0.9617], ["Si", 0.358, 0.3804, 0.6555], ["Si", 0.1401, 0.1547, 0.8464], ["O", 0.7401, 0.3846, 0.8267], ["Si", 0.722, 0.1009, 0.7591], ["O", 0.3748, 0.5415, 0.7852], ["O", 0.0949, 0.5815, 0.7186], ["O", 0.8685, 0.6994, 0.9661], ["Si", 0.7906, 0.5002, 0.7579], ["N", 0.7209, 0.3955, 0.6428], ["N", 0.6457, 0.7327, 0.7831], ["N", 0.5522, 0.9979, 0.9614], ["O", 0.8478, 0.5509, 0.7258], ["O", 0.1993, 0.2356, 0.817], ["O", 0.4994, 0.6285, 0.6854], ["Si", 0.1573, 0.6931, 0.949], ["Mg", 0.9123, 0.5004, 0.9099], ["Si", 0.9835, 0.6125, 0.7905], ["O", 0.0716, 0.7936, 0.7048], ["O", 0.8215, 0.2008, 0.7324], ["O", 0.5122, 0.9653, 0.6458], ["O", 0.4261, 0.7896, 0.7955], ["N", 0.5909, 0.7091, 0.879], ["N", 0.5155, 0.4769, 0.6389], ["Mg", 0.4639, 0.1022, 0.9368], ["O", 0.2661, 0.3181, 0.7587], ["Si", 0.3625, 0.8788, 0.6681], ["O", 0.5017, 0.5118, 0.7354], ["Si", 0.8747, 0.4203, 0.6589], ["Si", 0.2158, 0.5005, 0.8817], ["Si", 0.8388, 0.1717, 0.7], ["Si", 0.985, 0.6242, 0.7067], ["Si", 0.7188, 0.103, 0.9455], ["O", 0.302, 0.1118, 0.9584], ["O", 0.9255, 0.336, 0.9192], ["O", 0.8739, 0.5744, 0.8729], ["Si", 0.6006, 0.6142, 0.8513], ["Si", 0.8238, 0.8343, 0.6541], ["O", 0.5542, 0.806, 0.9264], ["N", 0.363, 0.9802, 0.6962], ["O", 0.9169, 0.2942, 0.818], ["O", 0.0259, 0.1626, 0.9172], ["Mg", 0.0194, 0.7807, 0.8533], ["O", 0.1903, 0.4499, 0.9145], ["O", 0.9912, 0.4398, 0.6361], ["N", 0.1528, 0.8344, 0.9619], ["N", 0.3716, 0.907, 0.9176], ["Si", 0.8136, 0.539, 0.841], ["O", 0.9746, 0.63, 0.8252]]}, "definitions": "The barrier for holes is the channel's valence edge less the insulator's, and that for electrons is the insulator's conduction edge less the channel's. By our own rule, the glass's valence edge passes over one filled level for every 20 anions, which in oxides usually puts it 0.2 to 0.7 eV under the highest, and with nitrogen can put it further. Its conduction edge passes over up to as many empty levels that are spread over fewer than ten atoms.", "run_times": ["r²SCAN and HSE06 on the channel's crystal (4 atoms): 11 s on 16 vCPUs (Intel Xeon).", "melt, quench and vibrations of the glass with PET-MAD, 6 runs (127 atoms): 2,541 to 2,855 s each on 4 vCPUs (AMD EPYC).", "r²SCAN relaxation of the glass in the DFT code, 6 runs (127 atoms): 111 to 355 s each on 16 vCPUs (AMD EPYC, Intel Xeon).", "levels of the glass in the DFT code, once with HSE06 and twice with dielectric-dependent PBE0, 6 runs (127 atoms): 191 to 591 s each on 16 vCPUs (AMD EPYC, Intel Xeon).", "melt and quench of the insulator on the channel with PET-MAD, 10 runs (306 atoms): 880 to 1,679 s each on 16 vCPUs (AMD EPYC, Intel Xeon).", "r²SCAN relaxation of the stack in the DFT code, 10 runs (396 atoms): 346 to 1,397 s each on 16 vCPUs (AMD EPYC, Intel Xeon)."]}